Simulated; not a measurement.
{"material": "amorphous Si₈₇Al₁₃ oxide", "nominal_atomic_percent": {"Al": 4.43, "O": 65.93, "Si": 29.64}, "how_its_cells_were_made": "The learned potential PET-MAD-S 1.6 cooled 6 melts of about 99 atoms (starting temperature 4200 to 4500 K) at 92 to 99 K/ps, with its pressure corrected to DFT's, to 45% of their starting temperature, and then to 300 K in a few ps. VASP, in r²SCAN+rVV10 without spin, then relaxed each glass's atoms and volume at 0 K. Springs kept the hot anions from pairing. So fast a quench leaves more disorder than a real glass has, and the composition may really crystallise or unmix.", "cell": "Number 6 of 6. One cell's values scatter about the glass's.", "atoms_in_the_cell": {"Al": 4, "O": 66, "Si": 30}, "structure": {"method": "A learned potential's quench, last relaxed in r²SCAN+rVV10 by our DFT code.", "cubic_cell_side_angstrom": 10.977, "positions_angstrom": {"Al": [[4.47, 3.93, 10.27], [0.44, 3.43, 4.48], [4.42, 1.46, 2.68], [9.18, 9.41, 9.7]], "O": [[10.64, 10.0, 10.47], [6.95, 3.73, 4.15], [0.81, 4.31, 8.12], [0.68, 2.65, 6.0], [5.58, 3.79, 0.55], [6.37, 1.45, 10.57], [3.83, 10.97, 3.36], [4.61, 9.77, 0.34], [7.22, 8.26, 4.68], [3.14, 8.55, 6.76], [10.11, 6.06, 7.17], [2.18, 9.11, 4.45], [8.32, 10.94, 9.38], [3.34, 5.18, 10.4], [9.8, 8.4, 5.62], [7.14, 2.08, 8.19], [5.95, 9.52, 2.69], [3.21, 10.94, 9.3], [4.44, 6.41, 7.62], [8.51, 4.01, 9.45], [0.79, 9.81, 6.64], [5.75, 3.57, 6.35], [7.73, 5.81, 0.31], [1.77, 6.75, 8.03], [5.99, 1.73, 2.11], [1.74, 4.45, 4.13], [10.03, 4.78, 0.57], [9.76, 3.96, 4.48], [8.46, 4.03, 6.9], [3.61, 2.46, 10.11], [4.88, 1.83, 4.59], [1.53, 3.59, 0.68], [7.84, 10.68, 4.15], [9.28, 10.74, 6.5], [5.52, 4.25, 8.73], [3.76, 8.39, 9.23], [7.96, 8.36, 10.43], [9.79, 8.8, 8.2], [4.49, 1.84, 7.85], [3.05, 2.33, 2.26], [10.07, 2.29, 8.12], [10.21, 7.47, 0.91], [1.3, 0.84, 0.82], [5.52, 10.23, 5.24], [3.09, 0.06, 5.95], [3.23, 5.17, 2.06], [1.05, 7.4, 2.92], [8.67, 2.26, 2.98], [8.49, 6.17, 5.2], [5.99, 6.71, 9.66], [0.42, 2.36, 2.8], [7.21, 6.12, 7.46], [3.57, 8.31, 2.26], [3.18, 6.65, 4.23], [5.72, 10.41, 9.01], [5.91, 7.57, 1.06], [8.0, 3.13, 0.81], [10.22, 0.57, 4.15], [9.82, 0.68, 1.39], [4.41, 4.36, 4.23], [10.66, 6.32, 9.56], [1.76, 1.87, 8.25], [1.33, 6.17, 0.6], [9.4, 7.86, 3.2], [8.3, 1.91, 5.48], [0.24, 9.63, 2.03]], "Si": [[6.98, 7.18, 10.87], [1.63, 2.25, 1.57], [10.72, 8.11, 2.3], [6.6, 9.65, 4.15], [3.2, 1.53, 8.89], [0.6, 2.78, 7.58], [8.74, 7.67, 4.66], [4.98, 8.78, 1.61], [8.66, 3.05, 8.17], [6.5, 2.53, 0.83], [8.61, 5.64, 6.72], [4.28, 0.23, 4.88], [6.87, 0.51, 9.4], [2.52, 7.9, 3.43], [4.32, 9.84, 9.72], [5.69, 2.88, 7.76], [10.19, 9.41, 6.81], [5.83, 5.95, 8.29], [0.4, 5.88, 8.2], [3.1, 5.13, 3.67], [10.78, 6.17, 0.17], [3.23, 7.49, 7.96], [8.43, 3.1, 4.34], [8.9, 0.45, 5.11], [8.53, 4.44, 0.06], [0.06, 10.72, 0.83], [5.51, 3.37, 4.78], [2.23, 9.62, 5.97], [2.39, 5.0, 0.7], [10.0, 1.42, 2.78]]}}, "density": {"method": "The volume that VASP's r²SCAN+rVV10 gave after the learned potential's quench.", "known_error": "It was 4% from the measured density (root mean square) in 45 oxide glasses and dense films.", "g_per_cm3": 2.52}, "thermal_conductivity": {"method": "Calculated by the harmonic theory of Allen and Feldman, in r²SCAN+rVV10 without spin, by our plane-wave PAW DFT code. That relaxed the cell's atoms again at its volume, to 0.003 eV/Å, and found its force constants by perturbation theory, at 500 eV and Γ. They were interpolated to 4×4×4 wavevectors, with the long-ranged forces of the Born charges. A mode's diffusivity sums its couplings to the others by the heat flux, and we gave that sum's delta function a Gaussian's standard deviation of 1.5 meV, which is four spacings of the lower half of the modes. The modes have Bose–Einstein statistics, and the structure is frozen at every temperature. Anharmonicity, the long free paths of sound waves, any electrons' heat and a film's interfaces are left out.", "known_error": "It usually reads low, and it failed its check on films. For about 55 bulk oxide glasses at room temperature, it gave a median 0.8 of the measured value, and 0.65 to 1.1 for eight in ten. About a quarter of those were measured as diffusivities, which we multiplied by our own heat capacities. For 19 oxide and nitride films the median was 0.8 too, but that range was 0.5 to 1.6, and it predicted the changes between one laboratory's films no better than assuming none. In–Zn and In–Ga–Zn oxides read 0.45 to 0.75, and no oxide of Hf or Zr could be checked. Other temperatures are nearly unchecked, and the cold values can be much lower still, as Si₃N₄'s was at 100 K.", "at_300_k_w_per_m_k": 1.07, "along_x_y_and_z_at_300_k_w_per_m_k": [1.35, 0.925, 0.935], "by_temperature_w_per_m_k": {"100 K": 0.518, "150 K": 0.731, "200 K": 0.88, "250 K": 0.988, "300 K": 1.07, "400 K": 1.18, "500 K": 1.25, "600 K": 1.3}}, "dielectric_response": {"method": "Perturbation theory in r²SCAN+rVV10 by our DFT code, on a shifted 2×2×2 mesh, with the ions' part from the harmonic modes at Γ. One soft mode can dominate that part in a cell.", "known_error": "These weren't themselves checked against measurements. In 356 oxide cells both constants were a median 2% above those of a method in VASP, whose static constant erred by about 25% against measured oxides. That one was 1.6 to 1.8 times too high for five of nine films with much La or Zr, and only 0.4 to 0.6 of the four highest measured constants, those of Nb₂O₅, SrTa₂O₆, LaLuO₃ and a bismuth borate.", "electronic_dielectric_constant": 2.35, "static_dielectric_constant": 4.73, "mean_born_charges_e": {"Al": 2.66, "O": -1.65, "Si": 3.27}}, "run_times": ["r²SCAN+rVV10 relaxation, perturbation theory with a field and Allen–Feldman sums in our DFT code (100 atoms): 365 s on 16 vCPUs (AMD EPYC)."]}